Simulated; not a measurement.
{"formula": "MgSnAs2", "space_group": "I-42d", "property": "point defect", "of": {"defect": "Li on Mg's site"}, "method": {"name": "HSE06 supercell at one k-point, with the atoms held where r²SCAN+rVV10 left them after a search in PBEsol, and corrected for its size", "program": "VASP 6.6.1, with our DFT code for the band gap and the permittivities, and pydefect 0.10.1 for the correction", "known_error": "Only two deep acceptors' levels were checked, which were 0.06 and 0.13 eV deeper than measured."}, "notes": ["Charges from +1 to −1 were calculated, in a supercell of 48 atoms whose images lie 11.3 Å apart. There, at one mean-value k-point, away from Γ, VASP relaxed six defect structures with PBEsol, and then, with r²SCAN+rVV10, the best at each charge that the defect held. A relaxation stops, often at its first step in the second functional, once it is predicted to gain under 4 meV more in the first or 8 meV in the second, and that gain is counted. One that runs out of steps may have up to 50 meV left. The size correction (after Kumagai and Oba) uses a static permittivity of 11.7 to 12.5 by axis.", "Only the nearest neighbours are listed, so longer bonds may be left out."], "caution": "Some of these results are doubtful; see the notes after them.", "structure": {"cell": {"a": 6.072, "c": 11.871}, "sites": [["Mg", "4a", 0, 0, 0], ["Sn", "4b", 0, 0, 0.5], ["As", "8d", 0.2499, 0.25, 0.125]], "relaxed_in": "r²SCAN+rVV10", "starting_structure": "a calculated one from the Materials Project"}, "values": {"host_band_gap_eV": 1.3, "stable_charges": [0, -1], "transition_levels": [{"charges": "0/-1", "above_valence_band_eV": null, "below_conduction_band_eV": null}]}, "ground_state": {"method": "r²SCAN+rVV10", "program": "our DFT code", "energy_above_hull_meV_per_atom": 0, "magnetic_order": "none"}, "notes_on_the_results": {"notes": ["VASP then ran HSE06 on two of the defect's structures and on the perfect cell, with the atoms held. Those are the states that were stable in r²SCAN or might become so, and the hybrid hasn't tested any other charge. The valence-band top is the perfect cell's highest level, moved by r²SCAN's step from its k-point to the true top, and the gap of 1.3 eV is HSE06's by our DFT code. These values leave out spin–orbit coupling, which narrows the ground state's gap by 0.07 eV.", "A carrier is widely spread in the hybrid. In so small a cell its exchange with itself and the size correction then make its level too deep, so that isn't settled. In our tests such acceptors came out 0.15 to 0.35 eV deeper than measured.", "As the Fermi level rises through the gap, the defect's charge goes from 0 to −1. (0/−1) isn't settled, and came out 0.14 eV above the valence-band top and 1.16 eV below the conduction-band bottom. No positive state was found to be stable in the gap.", "Counting from the valence-band top, the study from r²SCAN+rVV10's energies, in the same gap, has (0/−1) shallow, about 0.031 eV from the valence-band top by a hydrogen-like model.", "At a charge of −1, it has 4 As at 2.50 Å, where Mg had 4 As at 2.61 Å. At a charge of 0, with one unpaired electron and 41% of the atoms' spin on six As, it has 4 As at 2.50 Å, where Mg had 4 As at 2.61 Å.", "At a charge of 0 a carrier has a wide orbital, which in so small a cell gains up to 0.10 eV too much by exchange with itself, so it may be bound that much less.", "The remaining notes are on the crystal's structure and ground state.", "At its size, the gap in r²SCAN+rVV10 is typically 20 to 40% too narrow, by our tests, and can be under half the real one."]}, "run_times": {"this_property": ["Our DFT code, r²SCAN single point, 2 runs (8 atoms): 5 s (75 k-points) and 12 s (200 k-points) on 4 vCPUs.", "Our DFT code, r²SCAN single point with band energies, 3 runs (8 atoms): from 8 s (5×5×5 k-mesh, bands at 4 k-points) to 23 s (75 k-points, bands at 49 k-points) on 4 vCPUs, summing to 48 s.", "Our DFT code, HSE06 single point with band energies (8 atoms, 75 k-points, bands at 2 k-points): 52 s on 16 vCPUs (AMD EPYC).", "Our DFT code, r²SCAN DFPT Γ-point phonons, permittivity and Born charges with their ground state (8 atoms, 5×5×5 k-mesh, 9×9×9 k-mesh for the density and further k-points of its own for the field's response): 73 s on 16 vCPUs (AMD EPYC).", "pydefect, finite-size charge corrections, 6 runs: 2 to 3 s each on 4 vCPUs (AMD EPYC), summing to 14 s.", "Its runs, timed or not, include those on the perfect crystal, and the semilocal search for the defect's structures."]}}